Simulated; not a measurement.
{"formula": "ScAsO4", "space_group": "I4_1/amd", "property": "point defect", "of": {"defect": "F on O's site"}, "method": {"name": "r²SCAN supercell at one k-point, searched from several starting structures in PBEsol, corrected for its size, and set against HSE06's band edges", "program": "VASP 6.6.1, with our DFT code for the band edges and the permittivity, and pydefect 0.10.1 for the correction", "known_error": "Twenty donors' levels were 0.15 eV from measured ones on average, but the seven deeper than 0.1 eV were 0.4 off and the worst 1.4; formation energies were 0.5 eV off for Schottky and Frenkel pairs, nearly all in halides, and a like calculation of neutral oxygen vacancies was 0.8 eV off."}, "notes": ["Charges from +1 to −1 were calculated, in a supercell of 72 atoms whose images lie 9.5 Å apart. There, at one mean-value k-point, away from Γ, VASP relaxed ten defect structures with PBEsol, and then, with r²SCAN, the best at each charge that the defect held. A relaxation stops, often at its first step in the second functional, once it is predicted to gain under 4 meV more in the first or 8 meV in the second, and that gain is counted. One that runs out of steps may have up to 50 meV left. The size correction (after Kumagai and Oba) uses a static permittivity of 11.9 to 14.4 by axis.", "The remaining notes are on the crystal's structure and ground state.", "The gap in r²SCAN is typically 20 to 30% too narrow, by our tests."], "caution": "Some of these results are doubtful; see the notes after them.", "structure": {"origin_choice": 2, "cell": {"a": 6.725, "c": 6.119}, "sites": [["Sc", "4a", 0, 0.75, 0.125], ["As", "4b", 0, 0.25, 0.375], ["O", "16h", 0, 0.0631, 0.1918]], "relaxed_in": "r²SCAN", "starting_structure": "a calculated one from the Materials Project"}, "values": {"host_band_gap_eV": 6.0, "stable_charges": [1, -1], "transition_levels": [{"charges": "+1/-1", "above_valence_band_eV": 3.61, "below_conduction_band_eV": 2.39}], "formation_energy_with_fermi_level_at_valence_band_top_eV": {"+1": -1.82, "0": 2.07, "-1": 5.4}, "formation_energy_with_fermi_level_in_mid_gap_eV": 1.18, "growth_for_these_energies": {"favours_the_defect": "most", "chemical_potentials_from_elements_at_0_K_eV": {"F": -3.31, "O": -1.83}, "in_equilibrium_with": ["solid As₂O₃ from the Materials Project", "solid ScF₃ from the Materials Project", "solid ScOF from the Materials Project"]}, "capture_of_a_carrier": {"charge_before": -1, "captures": "hole", "zero_phonon_line_eV": 3.33, "relaxation_energy_eV": 1.39, "mean_phonon_energy_meV": 57, "huang_rhys_factor": 24.3, "classical_barrier_to_nonradiative_capture_eV": 0.68, "emission_peak_if_radiative_eV": 1.94, "emission_width_at_300_K_eV": 0.74}}, "ground_state": {"method": "r²SCAN", "program": "our DFT code", "energy_above_hull_meV_per_atom": 0, "magnetic_order": "none"}, "notes_on_the_results": {"notes": ["Aligned by the mean electrostatic potential, HSE06's valence-band top lies 0.81 eV below r²SCAN's, and its conduction-band bottom 0.51 eV above r²SCAN's, whose gap is 4.69 eV with the supercell's settings. Unless it is said below, a deep level stays put while those edges move, so its depth changes by that edge's shift.", "The level (+1/−1) takes more than one electron at once (negative U), and there the charge 0 lies 0.28 eV higher.", "At a charge of +1, it has 1 As at 1.80 Å and 2 Sc at 2.30 to 2.54 Å, where O had 1 As at 1.68 Å and 2 Sc at 2.15 to 2.31 Å. At a charge of −1, it has 2 Sc at 2.07 to 2.18 Å, 2 O at 2.29 to 2.49 Å and 1 As at 2.30 Å, where O had 1 As at 1.68 Å and 2 Sc at 2.15 to 2.31 Å, and lies 0.9 Å off the site.", "At a charge of −1 the defect can capture a hole from the valence-band top, which frees 3.33 eV. The atoms then move, by 3.1 amu^½ Å in mass-weighted distance, and give 1.39 eV to phonons, so the emission peaks at 1.94 eV. Of that relaxation, 0.35 eV is the correction for the cell's size, mostly for the ions' polarisation beyond it. The motion and its forces are only those within the cell. By the forces that set off that motion, the phonons' mean energy is 57 meV, and so the Huang–Rhys factor is 24. That makes the band 0.66 eV wide at half its height in the cold, and 0.74 eV at 300 K. The two states' parabolas cross 0.68 eV up, which is the classical barrier to capture without light. Any error in HSE06's gap passes into these energies. This capture is at the level (0/−1), 3.33 eV above the valence-band top and 2.67 eV below the conduction-band bottom. That isn't among the levels above, since the state at a charge of 0 misses being stable by 0.28 eV where it comes nearest. In that state, with one unpaired electron and 73% of the atoms' spin on one As, one O and one F, it has 1 As at 2.06 Å, 2 Sc at 2.11 to 2.29 Å and 1 O at 2.34 Å, where O had 1 As at 1.68 Å, 2 Sc at 2.15 to 2.31 Å and 1 O at 2.50 Å, and lies 0.5 Å off the site. Stiff modes rule the phonons' mean energy, so the Huang–Rhys factor is a lower bound. The hole is taken from its band's edge, though by this method it first traps itself in this crystal, by 0.54 eV, which would lower the zero-phonon line by as much. In our tests in GaN, this method's emission peaks were 0.15 to 0.9 eV too low.", "F₂ and O₂ are taken as no richer than at 1000 K and 1 bar, and all else is at 0 K. With the Fermi level less than 1.82 eV above the valence-band top, or less than 0.60 eV below the conduction-band bottom, its energy is below zero, so it would form until it had pushed the Fermi level back.", "Only the nearest neighbours are listed, so longer bonds may be left out. HSE06 often makes so wide a gap too narrow, by a few tenths of an eV or, in the widest, by over 2 eV, so levels may lie further from one edge or both than is given, and one just inside the true gap may be missed. The edges' error also passes into the formation energies of charged states, and of those with a shallow or localised carrier."]}, "run_times": {"this_property": ["Our DFT code, r²SCAN single point (12 atoms, 4×4×4 k-mesh): 9 s on 4 vCPUs (Intel Xeon Platinum 8488C).", "Our DFT code, HSE06 single point with band energies (12 atoms, 32 k-points, bands at 1 k-point): 15 s on 16 vCPUs (AMD EPYC).", "Our DFT code, r²SCAN single point with band energies (12 atoms, 5×5×5 k-mesh, bands at 4 k-points): 7 s on 4 vCPUs (AMD EPYC).", "Our DFT code, r²SCAN DFPT Γ-point phonons, permittivity and Born charges with their ground state (12 atoms, 4×4×4 k-mesh, further k-points of its own for the field's response): 42 s on 4 vCPUs (Intel Xeon 6975P-C).", "pydefect, finite-size charge corrections, 10 runs: 2 s each on 4 vCPUs (Intel Xeon), summing to 20 s.", "Its runs, timed or not, include those on the perfect crystal, and any on an element, but not those behind its hull of competing phases."]}}